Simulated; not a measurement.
{"formula": "MnCo5Ga4", "space_group": "P4/mmm", "property": "Bader charges", "method": {"name": "r²SCAN, with Bader's analysis of the density", "program": "our DFT code", "known_error": "In our tests on over 100 crystals, our DFT code's and VASP's mean charges of an element differed by 0.01 e in the median, and by about 0.3 e at most, in perchlorates, where our DFT code's match a calculation with all the electrons."}, "notes": ["Sites are numbered by element in the order of the structure's list, and are given only where an element's atoms differ by 0.05 e or more.", "A Bader charge is not an oxidation state: in a salt it's usually smaller, and in an alloy it also counts how the atoms share the space.", "Our own script averages the atoms' charges, and gives any maximum of the density on a bond between two like atoms of a non-metal or metalloid to those atoms.", "Electrons between the atoms, as in an electride, count as an atom's unless the density has a maximum there.", "The remaining notes are on the crystal's structure and ground state.", "r²SCAN puts the magnetic metals Cr, Fe and Co too low in energy beside many of their compounds, so one that has been made can seem unstable, most of all where that element is among its competing phases.", "r²SCAN can give a metal moments that are too large, or that the real one lacks, and can choose the wrong order."], "structure": {"cell": {"a": 2.887, "c": 14.03}, "sites": [["Mn", "1a", 0, 0, 0], ["Co", "1d", 0.5, 0.5, 0.5], ["Co", "2h", 0.5, 0.5, 0.1017], ["Co", "2h", 0.5, 0.5, 0.3012], ["Ga", "2g", 0, 0, 0.1981], ["Ga", "2g", 0, 0, 0.4]], "relaxed_in": "r²SCAN", "starting_structure": "a calculated one from the Alexandria database"}, "values": {"mean_charges_e": {"Mn": 0.52, "Co": -0.34, "Ga": 0.29}, "charges_of_unlike_sites_e": {"Ga1": 0.26, "Ga2": 0.32}, "mean_basin_volumes_Å3": {"Mn": 10.6, "Co": 12.1, "Ga": 11.5}}, "ground_state": {"method": "r²SCAN", "program": "our DFT code", "energy_above_hull_meV_per_atom": 12, "magnetic_order": "ferrimagnetic"}, "run_times": {"this_property": ["Our DFT code, r²SCAN single point with Bader charges (10 atoms, 864 k-points, spin-polarised): 35 s on 16 vCPUs (AMD EPYC)."]}}